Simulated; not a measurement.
{"formula": "KI", "space_group": "Fm-3m", "property": "the band gap in LAK, TASK, mTASK or HLE17, semilocal stand-ins for a hybrid", "method": {"name": "a meta-GGA made for gaps, starting from the crystal as relaxed in r²SCAN+rVV10", "program": "VASP 6.6.1", "settings": {"functional": "mTASK"}, "run_in": "mTASK", "in_general": "Each meta-GGA is self-consistent on the ground state's structure and magnetic order, without spin–orbit coupling. In our tests against measured gaps, mean errors for s–p semiconductors and wide-gap insulators were: TASK +0.1 and −0.5 eV, mTASK +0.4 and +0.5, LAK −0.2 and −2.4, HLE17 −0.3 and −1.7, and r²SCAN −0.6 and −2.5. All were low for oxides with empty d shells, and TASK averaged −0.7 in oxides and fluorides. VASP gives the levels, and our own scripts find the band edges. Any check in GPAW calls Libxc through a wrapper of our own for LAK and HLE17, and makes some of its PAW files afresh."}, "structure": {"cell": {"a": 7.006}, "sites": [["K", "4a", 0, 0, 0], ["I", "4b", 0.5, 0.5, 0.5]], "relaxed_in": "r²SCAN+rVV10", "starting_structure": "a measured one from the Crystallography Open Database"}, "values": {"band_gap_in_mTASK_in_eV": 8.04, "excess_of_the_least_direct_gap_over_the_band_gap_in_mTASK_in_eV": 0.32}, "notes_on_the_results": {"notes": ["Band gap in mTASK, by VASP, on the structure that r²SCAN+rVV10 gave: 8.04 eV, indirect, from Γ to X. The least direct gap is 8.35 eV, at Γ.", "Band gap in r²SCAN+rVV10 itself, by our DFT code in the ground state: 4.58 eV, direct, at Γ."]}, "run_times": {"this_calculation": ["VASP, mTASK ground state and band-edge search (2 atoms, 5×5×5 k-mesh): 30 s on 16 vCPUs (AMD EPYC)."]}}